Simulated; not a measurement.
{"formula": "Sr2Pd5Pt5", "space_group": "Pmmm", "property": "Bader charges", "method": {"name": "r²SCAN, with Bader's analysis of the density", "program": "our DFT code", "known_error": "In our tests on over 100 crystals, our DFT code's and VASP's mean charges of an element differed by 0.01 e in the median, and by about 0.3 e at most, in perchlorates, where our DFT code's match a calculation with all the electrons."}, "notes": ["Sites are numbered by element in the order of the structure's list, and are given only where an element's atoms differ by 0.05 e or more.", "A Bader charge is not an oxidation state: in a salt it's usually smaller, and in an alloy it also counts how the atoms share the space.", "Our own script averages the atoms' charges, and gives any maximum of the density on a bond between two like atoms of a non-metal or metalloid to those atoms.", "Electrons between the atoms, as in an electride, count as an atom's unless the density has a maximum there.", "The values leave out spin–orbit coupling."], "values": {"mean_charges_e": {"Sr": 1.46, "Pd": -0.16, "Pt": -0.42}, "charges_of_unlike_sites_e": {"Pd1": -0.19, "Pd2": -0.18, "Pd3": -0.13, "Pt1": -0.38, "Pt2": -0.43}, "mean_basin_volumes_Å3": {"Sr": 17.2, "Pd": 17.2, "Pt": 20.4}}, "structure": {"cell": {"a": 4.402, "b": 5.392, "c": 9.364}, "sites": [["Sr", "1a", 0, 0, 0], ["Sr", "1g", 0, 0.5, 0.5], ["Pd", "1d", 0.5, 0, 0.5], ["Pd", "2q", 0, 0, 0.3316], ["Pd", "2r", 0, 0.5, 0.167], ["Pt", "1f", 0.5, 0.5, 0], ["Pt", "4v", 0.5, 0.2487, 0.248]], "relaxed_in": "r²SCAN", "starting_structure": "a calculated one from the Alexandria database"}, "ground_state": {"method": "r²SCAN", "program": "our DFT code", "energy_above_hull_meV_per_atom": 0, "magnetic_order": "none"}, "run_times": {"this_property": ["Our DFT code, r²SCAN single point with Bader charges (12 atoms, 392 k-points): 44 s on 4 vCPUs (AMD EPYC)."]}}